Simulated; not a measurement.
{"formula": "PtIn2Bi2Se2", "space_group": "C2/m", "property": "Bader charges", "method": {"name": "r²SCAN+rVV10, with Bader's analysis of the density", "program": "our DFT code", "known_error": "In our tests on over 100 crystals, our DFT code's and VASP's mean charges of an element differed by 0.01 e in the median, and by about 0.3 e at most, in perchlorates, where our DFT code's match a calculation with all the electrons."}, "notes": ["A Bader charge is not an oxidation state: in a salt it's usually smaller, and in an alloy it also counts how the atoms share the space.", "Our own script averages the atoms' charges, and gives any maximum of the density on a bond between two like atoms of a non-metal or metalloid to those atoms.", "Electrons between the atoms, as in an electride, count as an atom's unless the density has a maximum there.", "The values leave out spin–orbit coupling."], "values": {"mean_charges_e": {"Pt": -1.05, "In": 0.9, "Bi": 0.48, "Se": -0.85}, "mean_basin_volumes_Å3": {"Pt": 25.2, "In": 20.8, "Bi": 30.0, "Se": 29.3}}, "structure": {"cell": {"a": 15.727, "b": 3.94, "c": 6.306, "beta": 108.33}, "sites": [["Pt", "2a", 0, 0, 0], ["In", "4i", 0.1633, 0, 0.2849], ["Bi", "4i", 0.4476, 0, 0.2427], ["Se", "4i", 0.2223, 0, 0.735]], "relaxed_in": "r²SCAN+rVV10", "starting_structure": "a calculated one from the Alexandria database"}, "ground_state": {"method": "r²SCAN+rVV10", "program": "our DFT code", "energy_above_hull_meV_per_atom": 60, "magnetic_order": "none"}, "notes_on_the_results": {"notes": ["The remaining notes are on the crystal's structure and ground state.", "Spin–orbit coupling takes the ground state's density of states at the Fermi level from 0.34 to 0.42 per eV per atom."]}, "run_times": {"this_property": ["Our DFT code, r²SCAN+rVV10 single point with Bader charges (7 atoms, 512 k-points): 16 s on 16 vCPUs (AMD EPYC)."]}}